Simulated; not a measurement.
{"formula": "NbCoNiRh", "space_group": "Pmmm", "property": "magnetic ground state among collinear orders", "method": {"name": "r²SCAN", "program": "dft", "known_error": "On metals of V to Ni other than oxides and halides in our tests, it told rightly whether a magnet has a net moment or is an antiferromagnet in 82 of 96, made strong magnets' net moments 14% too large on average, and gave moments to 13 of 22 that have no magnetic order. Its competing phases and elements may have used any of our builds. Put on one zero, their energies agreed within 0.13 meV per atom in nine of ten, but about one magnetic run in fifty ended in another state."}, "notes": ["The moments are spins alone, and a site's is that within a sphere whose radius is about 0.4 of its atom's shortest bond.", "Moments that are too large can reverse the polarisation's sign, as they do in iron.", "r²SCAN puts the magnetic metals Cr, Fe and Co too low in energy beside many of their compounds, so one that has been made can seem unstable, most of all where that element is among its competing phases.", "In our tests r²SCAN made most magnetic metals' net moments too large, a few by over half. A weak moment can be several times too large, and even a large one may not be real."], "caution": "Some of these results are doubtful; see the notes after them.", "structure": {"cell": {"a": 3.669, "b": 3.73, "c": 3.77}, "sites": [["Nb", "1a", 0, 0, 0], ["Co", "1f", 0.5, 0.5, 0], ["Ni", "1g", 0, 0.5, 0.5], ["Rh", "1d", 0.5, 0, 0.5]], "relaxed_in": "r²SCAN", "starting_structure": "a calculated one from the Alexandria database"}, "values": {"magnetic_order": "ferromagnetic", "kind_of_order_is_decided_in_this_method": true, "net_moment_μB_per_formula_unit": 0.86, "magnetisation_T": 0.19, "site_moments_μB": {"Nb": -0.26, "Co": 1.08, "Ni": 0.18, "Rh": 0.11}, "spin_polarisation_at_fermi_level_percent": -75, "list_of_orders": [{"order": "parallel spins", "energy_meV_per_magnetic_atom": 0}, {"order": "spins opposed in none of the Co–Co pairs at 3.67 Å, none at 3.73 Å and all at 3.77 Å (1.4 μB on Co)", "energy_meV_per_magnetic_atom": 13.2}, {"order": "spins opposed in half of the Co–Co pairs at 3.67 Å, none at 3.73 Å and all at 3.77 Å (1.4 μB on Co)", "energy_meV_per_magnetic_atom": 35}, {"order": "spins opposed in all of the Co–Co pairs at 3.67 Å, none at 3.73 Å and all at 3.77 Å (1.4 μB on Co)", "energy_meV_per_magnetic_atom": 49}]}, "ground_state": {"method": "r²SCAN", "program": "dft", "energy_above_hull_meV_per_atom": 19}, "notes_on_the_results": {"notes": ["By their coarse meshes of k-points, the list's energies can be several meV off.", "The polarisation is averaged over about 0.1 eV, and is negative since it favours the minority spin.", "The opposed moments on Nb are too small to count in the order's name, and over 0.5 μB they would make it ferrimagnetic.", "This is the lowest state found from ten collinear starts. The list's distances and energies, per Co, are from rougher runs with fewer k-points, on the structure relaxed from parallel spins. With the two compared states relaxed and with the full k-points, the best other state lies 9.0 meV per Co higher. The list leaves out further states, from +58 up."]}}